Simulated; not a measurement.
{"series": "The (22-41)[1-100] symmetric tilt boundary in hcp crystals", "what_changes": "the crystal", "about": "These values are gathered from the members' own records, and the series may have further members that aren't given here. A pair of members is compared in the methods that have both. The methods disagree on it if two put it in opposite orders, each by more than any stated margin, and it's otherwise too close to tell if one is within that margin. Signs are counted likewise. A percentage is null where the mean size is within the margin. Agreement between methods doesn't show that they're right.", "quantities": [{"quantity": "the boundary's energy, in J/m²", "methods_and_checks": [{"for": ["Co"], "about": "DFT at 0 K in the DFT code, on the lowest form that a search with potentials found, but for any that was set aside. The parted faces keep the boundary's repeat, with no larger reconstruction, and may keep part of the boundary. This sort missed its lab check, of clean boundaries in metals. The median of three of our higher-energy boundaries stood for a polycrystal. The energies were measured hot, and ours are at 0 K. Works of separation are unchecked."}, {"for": ["Hf", "Os", "Re", "Ru", "Ti", "Zr"], "about": "DFT at 0 K in the DFT code, on the lowest form that a search with potentials found, but for any that was set aside. r²SCAN relaxed it, and PBEsol and RPBE are single points, scaled to their own bulk volumes. The parted faces keep the boundary's repeat, with no larger reconstruction, and may keep part of the boundary. This sort missed its lab check, of clean boundaries in metals. The median of three of our higher-energy boundaries stood for a polycrystal. The energies were measured hot, and ours are at 0 K. Works of separation are unchecked."}], "members": [{"member": "Co"}, {"member": "Hf", "note": "With all its atoms free, the cleaved cell's thin grains or its second boundary changed, and r²SCAN's work of separation was 2.62 J/m². So the half of it around that boundary was held, which can leave the work a few per cent high. The grains are distorted even in their middles (an atom's neighbours lie up to 0.18 Å from their places), so the two boundaries interact. ", "r²SCAN": 0.753, "PBEsol": 0.693, "RPBE": 0.681}, {"member": "Os", "r²SCAN": 2.394, "PBEsol": 2.472, "RPBE": 2.196}, {"member": "Re", "note": "Few or none of the search's random starts led straight to this form, so a lower one may well exist. With all its atoms free, the cleaved cell's thin grains or its second boundary changed, and r²SCAN's work of separation was 4.32 J/m². So the half of it around that boundary was held, which can leave the work a few per cent high.", "r²SCAN": 1.656, "PBEsol": 1.773, "RPBE": 1.583}, {"member": "Ru", "r²SCAN": 1.896, "PBEsol": 1.996, "RPBE": 1.719}, {"member": "Ti", "note": "In our r²SCAN single points the ω phase lies about 15 meV an atom below hcp, so an ω-like core would be favoured. With all its atoms free, the cleaved cell's thin grains or its second boundary changed, and r²SCAN's work of separation was 2.80 J/m². So the half of it around that boundary was held, which can leave the work a few per cent high. The grains are distorted even in their middles (an atom's neighbours lie up to 0.15 Å from their places), so the two boundaries interact. ", "r²SCAN": 0.636, "PBEsol": 0.586, "RPBE": 0.586}, {"member": "Zr", "note": "In our r²SCAN single points the ω phase lies about 15 meV an atom below hcp, so an ω-like core would be favoured. The grains are distorted even in their middles (an atom's neighbours lie up to 0.18 Å from their places), so the two boundaries interact. 52% of the cell's atoms fit neither grain, so this is a wide layer, perhaps of another phase, whose energy needn't be a sharp boundary's and may depend on the cell.", "r²SCAN": 0.556, "PBEsol": 0.511, "RPBE": 0.532}]}, {"quantity": "the work of separation, in J/m²", "methods_and_checks": [{"for": ["Co"], "about": "DFT at 0 K in the DFT code, on the lowest form that a search with potentials found, but for any that was set aside. The parted faces keep the boundary's repeat, with no larger reconstruction, and may keep part of the boundary. This sort missed its lab check, of clean boundaries in metals. The median of three of our higher-energy boundaries stood for a polycrystal. The energies were measured hot, and ours are at 0 K. Works of separation are unchecked."}, {"for": ["Hf", "Os", "Re", "Ru", "Ti", "Zr"], "about": "DFT at 0 K in the DFT code, on the lowest form that a search with potentials found, but for any that was set aside. r²SCAN relaxed it, and PBEsol and RPBE are single points, scaled to their own bulk volumes. The parted faces keep the boundary's repeat, with no larger reconstruction, and may keep part of the boundary. This sort missed its lab check, of clean boundaries in metals. The median of three of our higher-energy boundaries stood for a polycrystal. The energies were measured hot, and ours are at 0 K. Works of separation are unchecked."}], "members": [{"member": "Co"}, {"member": "Hf", "note": "With all its atoms free, the cleaved cell's thin grains or its second boundary changed, and r²SCAN's work of separation was 2.62 J/m². So the half of it around that boundary was held, which can leave the work a few per cent high. The grains are distorted even in their middles (an atom's neighbours lie up to 0.18 Å from their places), so the two boundaries interact. ", "r²SCAN": 3.42, "PBEsol": 3.54, "RPBE": 2.92}, {"member": "Os", "r²SCAN": 6.37, "PBEsol": 6.69, "RPBE": 5.46}, {"member": "Re", "note": "Few or none of the search's random starts led straight to this form, so a lower one may well exist. With all its atoms free, the cleaved cell's thin grains or its second boundary changed, and r²SCAN's work of separation was 4.32 J/m². So the half of it around that boundary was held, which can leave the work a few per cent high.", "r²SCAN": 5.35, "PBEsol": 5.72, "RPBE": 4.64}, {"member": "Ru", "r²SCAN": 5.29, "PBEsol": 5.76, "RPBE": 4.51}, {"member": "Ti", "note": "In our r²SCAN single points the ω phase lies about 15 meV an atom below hcp, so an ω-like core would be favoured. With all its atoms free, the cleaved cell's thin grains or its second boundary changed, and r²SCAN's work of separation was 2.80 J/m². So the half of it around that boundary was held, which can leave the work a few per cent high. The grains are distorted even in their middles (an atom's neighbours lie up to 0.15 Å from their places), so the two boundaries interact. ", "r²SCAN": 3.47, "PBEsol": 3.79, "RPBE": 3.07}, {"member": "Zr", "note": "In our r²SCAN single points the ω phase lies about 15 meV an atom below hcp, so an ω-like core would be favoured. The grains are distorted even in their middles (an atom's neighbours lie up to 0.18 Å from their places), so the two boundaries interact. 52% of the cell's atoms fit neither grain, so this is a wide layer, perhaps of another phase, whose energy needn't be a sharp boundary's and may depend on the cell.", "r²SCAN": 3.04, "PBEsol": 3.26, "RPBE": 2.64}]}, {"quantity": "the excess volume, in Å³/Å²", "methods_and_checks": [{"for": ["Co"], "about": "DFT at 0 K in the DFT code, on the lowest form that a search with potentials found, but for any that was set aside. The parted faces keep the boundary's repeat, with no larger reconstruction, and may keep part of the boundary. This sort missed its lab check, of clean boundaries in metals. The median of three of our higher-energy boundaries stood for a polycrystal. The energies were measured hot, and ours are at 0 K. Works of separation are unchecked."}, {"for": ["Hf", "Os", "Re", "Ru", "Ti", "Zr"], "about": "DFT at 0 K in the DFT code, on the lowest form that a search with potentials found, but for any that was set aside. r²SCAN relaxed it, and PBEsol and RPBE are single points, scaled to their own bulk volumes. The parted faces keep the boundary's repeat, with no larger reconstruction, and may keep part of the boundary. This sort missed its lab check, of clean boundaries in metals. The median of three of our higher-energy boundaries stood for a polycrystal. The energies were measured hot, and ours are at 0 K. Works of separation are unchecked."}], "members": [{"member": "Co"}, {"member": "Hf", "note": "With all its atoms free, the cleaved cell's thin grains or its second boundary changed, and r²SCAN's work of separation was 2.62 J/m². So the half of it around that boundary was held, which can leave the work a few per cent high. The grains are distorted even in their middles (an atom's neighbours lie up to 0.18 Å from their places), so the two boundaries interact. ", "r²SCAN": 0.1}, {"member": "Os", "r²SCAN": 0.29}, {"member": "Re", "note": "Few or none of the search's random starts led straight to this form, so a lower one may well exist. With all its atoms free, the cleaved cell's thin grains or its second boundary changed, and r²SCAN's work of separation was 4.32 J/m². So the half of it around that boundary was held, which can leave the work a few per cent high.", "r²SCAN": 0.21}, {"member": "Ru", "r²SCAN": 0.25}, {"member": "Ti", "note": "In our r²SCAN single points the ω phase lies about 15 meV an atom below hcp, so an ω-like core would be favoured. With all its atoms free, the cleaved cell's thin grains or its second boundary changed, and r²SCAN's work of separation was 2.80 J/m². So the half of it around that boundary was held, which can leave the work a few per cent high. The grains are distorted even in their middles (an atom's neighbours lie up to 0.15 Å from their places), so the two boundaries interact. ", "r²SCAN": 0.09}, {"member": "Zr", "note": "In our r²SCAN single points the ω phase lies about 15 meV an atom below hcp, so an ω-like core would be favoured. The grains are distorted even in their middles (an atom's neighbours lie up to 0.18 Å from their places), so the two boundaries interact. 52% of the cell's atoms fit neither grain, so this is a wide layer, perhaps of another phase, whose energy needn't be a sharp boundary's and may depend on the cell.", "r²SCAN": 0.07}]}]}